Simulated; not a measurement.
{"formula": "Zr5Ni2Rh", "space_group": "I4/mcm", "property": "plasma frequency and Fermi velocity", "method": {"name": "r²SCAN", "program": "The DFT code and BoltzTraP2 26.3.1", "known_error": "In our tests on 28 metals, its plasma frequencies missed the measured ones by 13% in the median and were mostly too high, most of all in the magnets Fe and FeSn, at 1.7 and 2.6 times the measured."}, "notes": ["BoltzTraP2 interpolated the bands from 1221 irreducible k-points. The sums over the Fermi surface are at 300 K, without spin–orbit coupling. The plasma frequency is Drude's, unscreened. All electrons are taken to have one mean free path λ, which isn't calculated. Correlations that make electrons heavier are left out."], "structure": {"cell": {"a": 6.536, "c": 13.929}, "sites": [["Zr", "4c", 0, 0, 0], ["Zr", "16l", 0.1691, 0.6691, 0.15], ["Ni", "8h", 0.3716, 0.8716, 0], ["Rh", "4a", 0, 0, 0.25]], "relaxed_in": "r²SCAN", "starting_structure": "a calculated one from the Alexandria database"}, "values": {"plasma_frequency_eV": 2.02, "rms_fermi_velocity_1e5_m_per_s": 1.51, "resistivity_times_mean_free_path_1e-16_ohm_m2": 20.2, "lowest_plasma_frequency_eV": 1.85, "highest_plasma_frequency_eV": 2.1, "resistivity_times_mean_free_path_along_best_axis_1e-16_ohm_m2": 19.1, "resistivity_times_mean_free_path_along_worst_axis_1e-16_ohm_m2": 22.8}, "ground_state": {"method": "r²SCAN", "program": "dft", "energy_above_hull_meV_per_atom": 44, "magnetic_order": "none"}, "notes_on_the_results": {"notes": ["The plasma frequency is 2.10 eV in the ab plane and 1.85 along c, with a root mean square of 2.02. On their own k-mesh, these sums have 1.27 states per eV and atom at the Fermi level.", "The resistivity times λ is 19.1 × 10⁻¹⁶ Ω m² in the ab plane and 22.8 along c, with a harmonic mean of 20.2."]}, "run_times": {"this_property": ["r²SCAN single point with band energies, 10 runs (16 atoms, 147 k-points): from 8 s (bands at 30 k-points) to 56 s (bands at 452 k-points) on 16 vCPUs (AMD EPYC), summing to 5.8 min.", "BoltzTraP2, band interpolation and Boltzmann transport, 5 runs (16 atoms): from 4 s (10 bands, 30 irreducible k-points) to 19 s (12 bands, 1,221 irreducible k-points) on 4 vCPUs (AMD EPYC), summing to 40 s.", "Together these used 96 vCPU-minutes."]}}